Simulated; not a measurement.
{"subject": "GaAlAs₂ with Si on 3.12% of the As sites (6.8×10²⁰ cm⁻³)", "series": ["Dopants on 3.12% of the As sites of GaAlAs₂ (6.8×10²⁰ cm⁻³)", "Si on As in GaAlAs₂"], "host": {"name": "GaAlAs₂", "space_group": "P-4m2", "conventional_vectors_ang": {"a": [0.0, -4.014, 0.0], "b": [4.014, 0.0, 0.0], "c": [0.0, 0.0, 5.669]}, "about": "Its lattice was relaxed beforehand in our DFT code, with r²SCAN. It's an ordered model of an alloy whose real crystals are usually disordered.", "conduction_edge_at": "R", "valence_edge_at": "Γ"}, "cell": {"about": "One neutral dopant in a periodic cell with the undoped lattice, so the dopants form an ordered array, all of them substitutional, with no pairs, clusters or compensating defects. It doesn't show whether so much can be dissolved, or how much of it would be active in a real sample. In particular, one neutral dopant can't form a negative DX centre by taking another's electron.", "formula": "Ga16Al16As31Si", "nearest_dopants_apart_ang": 11.4, "vectors_ang": [[8.028, 8.028, 0.0], [-8.028, 8.028, 0.0], [0.0, 8.028, 11.338]]}, "structure": {"method": "r²SCAN in VASP 6.6.1 (our patched build), on a k-mesh of 3×3×3, through Γ, with our own optimiser. PBEsol first relaxed 6 starts with no symmetry in a cell of 64 atoms: the dopant on its site, with its neighbours moved out or in, with a bond broken in either of two ways, and shaken. r²SCAN then relaxed the lowest few there, each with the symmetry that it nearly had, and the best once more with no symmetry and a bond stretched. A form with less symmetry is taken only if it's lower by about 0.03 eV. In r²SCAN, a dopant whose valence differs from the replaced atom's began with a moment, and unless one is given lost it, or was lower without it. A hybrid's own relaxation, which wasn't run, might trap a carrier that this leaves free.", "site": "As site, beside 2 Al and 2 Ga", "point_group": "mm2", "keeps_the_site's_symmetry": true, "dopant's_move_ang": 0.0, "bonds_ang": ["Ga 2.384", "Ga 2.384", "Al 2.422", "Al 2.422"], "the_replaced_atom's_bonds_ang": ["Al 2.454", "Al 2.454", "Ga 2.460", "Ga 2.460"], "atoms_near_the_dopant_ang": ["Si 0.000 0.000 0.000", "Ga 0.000 -1.942 -1.382", "Ga 0.000 1.942 -1.382", "Al 1.984 0.000 1.390", "Al -1.983 0.000 1.390", "As 2.014 -2.007 2.821", "As -2.014 2.007 2.821", "As 2.014 2.007 2.821", "As -2.014 -2.007 2.821", "As 0.000 4.011 -0.020", "As 0.000 -4.011 -0.020", "As -1.998 -2.013 -2.849", "As 1.998 -2.013 -2.849", "As -1.998 2.013 -2.849", "As 1.998 2.013 -2.849", "As 4.022 0.000 -0.002", "As -4.022 0.000 -0.002"]}, "lattice_strain": {"method": "r²SCAN in VASP 6.6.1 (our patched build): the doped cell's stress, less the undoped cell's and corrected for the plane waves' cutoff and the forces left on its atoms, over the host's stiffness. This is the strain that would free the cell, to first order, averaged over the dopant's orientations. It includes the free carriers' own effect. The bands below are at the undoped lattice, and the gap's further change is the undoped host's under this strain, in r²SCAN.", "known_error": "Against measured lattices, for 17 dopants in Si, Ge, diamond, GaAs, GaSb and two oxides, the median error in the strain over the dopants' density was 0.25 Å³, or 9%, with every sign right, which passed our check. In those oxides, Nb's in SrTiO₃ was 1% too large, and Sn's in In₂O₃ 37% too small. It has no layered host.", "mean_linear_strain_percent": 0.01, "by_axis_percent": {"across c": -0.015, "along c": 0.06}, "linear_strain_over_the_dopants'_density_ang3": 0.15, "gap's_further_change_eV": -0.002}, "bands": {"method": "Each method is a self-consistent run in VASP 6.6.1 (our patched build) on the structure above, with a Gaussian smearing of 0.08 eV and no spin–orbit coupling. Our own script unfolds its orbitals by projecting them on the host's Bloch states. A doped cell's band edge is where most of the weight of the host's edge state has gone, so the dopant's own states may lie in the gap beyond it. Where the dopant splits degenerate states, an edge or valley is the mean of those that fold onto one k-point of the cell. Changes are from the same cell with no dopant, and an edge's own shift is against the mean potential at the cores of the host's atoms beyond the dopant's neighbours. A share on an atom is that of the weight within all the atoms' spheres. Carriers count as free where over half of their orbital (or 35%, if that gives a whole number of them) lies on the host's few states nearest the edge, or nearly all on its nearest dozen, and the edge itself holds some. Two filled orbitals that share one such state evenly count as one. The plane waves reach 430 eV, with the PAW files Al_GW, As_GW, Ga_d_GW and Si_GW. The undoped host's Fermi surface for that many carriers comes from fine k-meshes of its primitive cell, in the same method, at 0 K, and gives the rigid bands' values. The unfolded band's shift and slope at 4 pairs of k-points then give the values with the dopant, and those with the same carriers in a uniform background in its place. Those points lie away from the array's Bragg planes, on HSE06's surface for the nearest of 0.5, 1, 2 or 3 carriers in the cell. An ordered array also slows an orbital just by mixing in the host's states that it folds nearby, as a random alloy wouldn't. So the slope is divided by that which the same mixture of up to 14 of the nearest would have in the rigid bands. The Fermi level and the edges keep the array's repulsion between those states, except among nearly level ones, whose mean is taken. The optical mass is ne²/ε₀ωp², with ωp unscreened, so a measured plasma edge lies lower by about √ε∞. It has no enhancement by phonons. None of these functionals has the carriers' dynamical screening, which narrows a real doped crystal's gap, and only the hybrid has part of their exchange. The absorption edge is the lowest vertical transition that the carriers don't block, whether or not it's allowed, with no excitons or band tails. The band that holds no carriers is taken to shift as its edge does. The array folds host states near the valence edge onto each other, and the dopant's self-consistent potential mixes them. The scattering potential is the root-mean-square matrix element between those that first become nearly level, about 0.21 eV from the edge and 0.55 Å⁻¹ apart, times the cell's volume. Where a second band is nearly level at the same wavevector, the mean includes the element with it too, which may be zero by symmetry. In the Born approximation the rate of scattering between them goes as its square. It isn't a mobility, and says nothing of scattering between other states. It's left out where the dopant mixes them strongly with further levels.", "known_error": "The masses missed our check against measured plasma energies: for 10 pairs of host and dopant, HSE06's median error was 32%, and the meta-GGAs' 19 to 34%. In HSE06, Mo in In₂O₃ got no mass, and counts as a miss. P in Ge was within 1%, Sn in In₂O₃ about 10% too light, C in GaAs 45% too heavy, and Nb in SrTiO₃ 65% too light. Two labs' masses for Al in ZnO themselves differ by a factor of 1.8. The rise of the absorption edge, or of the Fermi level over the valence edge, missed our check: for 10 donors in oxides and GaN, HSE06's was always above the measured one, by a median of 0.24 eV, or 82%, and the meta-GGAs' by 0.23 to 0.29 eV. It had the right order in 39 of the 41 pairs of one lab's samples that differ by over 0.05 eV. The gap's narrowing by carriers missed our check: for Si in β-Ga₂O₃ and Zn in GaAs, HSE06 gave only about 12% of that inferred from measurements, and the meta-GGAs about 5%. In our tests on F in ZnO and Al in Si, a cutoff of 620 eV with finer grids moved the meta-GGAs' change of gap, Fermi level and mass by at most 1%. For Al in 54 atoms of Si, a finer k-mesh moved HSE06's by 3%, 1% and under 1%. The array's shape matters. For 147 dopants in two shapes of cell, scaled to one concentration, r²SCAN's change of gap differed by a median of 0.012 eV (28% of it), and for one in ten by over 0.04 eV, or more than its own size. Between two shapes of cell, for 120 donors and acceptors in r²SCAN, the dopant's effect on the Fermi level differed by a median of 0.006 eV (2% of its depth), and for one in ten by over 0.04 eV (9%). Its effect on the mass differed by under 4% of the mass for nine in ten.", "HSE06, a screened hybrid": {"k_mesh": "2×2×2, shifted off Γ", "spin": "It was run without spin.", "outcome": "Each dopant gives 1 free hole to the host's valence band, or 6.8×10²⁰ cm⁻³.", "undoped_gap_eV": 1.825, "gap_change_eV": -0.094, "conduction_edge": {"shift_eV": 0.053, "weight_kept_percent": 96, "on_the_dopant_percent": 0.4, "split_between": [{"shift_eV": 0.035, "weight_percent": 83}, {"shift_eV": 0.167, "weight_percent": 13}]}, "valence_edge": {"shift_eV": 0.147, "weight_kept_percent": 94, "on_the_dopant_percent": 5.1, "split_between": [{"shift_eV": 0.126, "weight_percent": 47}, {"shift_eV": 0.169, "weight_percent": 47}]}, "next_valleys": [{"band": "conduction", "at": "Γ", "from_the_edge_when_undoped_eV": 0.051, "change_eV": 0.021}, {"band": "conduction", "at": "0.94 of the way from Γ to M", "from_the_edge_when_undoped_eV": 0.254, "change_eV": -0.013}], "free_holes": {"with_the_dopant": {"fermi_level_below_the_valence_edge_eV": 0.186, "fermi_level_below_the_conduction_edge_eV": 1.917, "optical_mass_in_electron_masses": 0.481, "unscreened_plasma_energy_eV": 1.4}, "undoped_in_a_uniform_background": {"gap_change_eV": -0.014, "fermi_level_below_the_valence_edge_eV": 0.2, "absorption_edge's_rise_eV": 0.237, "optical_mass_in_electron_masses": 0.463, "unscreened_plasma_energy_eV": 1.43}, "undoped_with_rigid_bands": {"fermi_level_below_the_valence_edge_eV": 0.188, "absorption_edge's_rise_eV": 0.244, "optical_mass_in_electron_masses": 0.465, "optical_mass_by_axis": {"across c": 0.466, "along c": 0.463}, "unscreened_plasma_energy_eV": 1.42, "states_at_the_fermi_level_per_eV_cm3": 5.7e+21}}, "band_at_the_fermi_surface": {"slope_over_the_undoped_band's": 0.97, "at_each_pair_of_k_points": [1.0, 0.97, 0.98, 0.94], "with_only_the_seven_nearest_put_down_to_the_array": 0.94, "with_the_array's_own_slowing": 0.86, "weight_kept_percent": 88, "on_the_dopant_percent": 6.4, "mostly_in_its_shell": "p", "on_the_replaced_atom_when_undoped_percent": 2.4}, "scattering_potential_for_holes_eV_ang3": 12.0, "notes": ["It's given no absorption edge with the dopant, since the conduction band wasn't followed at that transition's k-point."]}, "r²SCAN, a meta-GGA": {"k_mesh": "5×5×5, through Γ", "spin": "It was run without spin.", "outcome": "Each dopant gives 1 free hole to the host's valence band, or 6.8×10²⁰ cm⁻³.", "undoped_gap_eV": 1.448, "gap_change_eV": -0.062, "conduction_edge": {"shift_eV": 0.057, "weight_kept_percent": 98, "on_the_dopant_percent": 0.4, "split_between": [{"shift_eV": 0.04, "weight_percent": 86}, {"shift_eV": 0.188, "weight_percent": 11}]}, "valence_edge": {"shift_eV": 0.119, "weight_kept_percent": 94, "on_the_dopant_percent": 5.2}, "next_valleys": [{"band": "conduction", "at": "Γ", "from_the_edge_when_undoped_eV": 0.074, "change_eV": 0.019}, {"band": "conduction", "at": "0.94 of the way from Γ to M", "from_the_edge_when_undoped_eV": 0.304, "change_eV": -0.016}], "free_holes": {"with_the_dopant": {"fermi_level_below_the_valence_edge_eV": 0.173, "fermi_level_below_the_conduction_edge_eV": 1.559, "optical_mass_in_electron_masses": 0.499, "unscreened_plasma_energy_eV": 1.38}, "undoped_in_a_uniform_background": {"gap_change_eV": 0.013, "fermi_level_below_the_valence_edge_eV": 0.185, "absorption_edge's_rise_eV": 0.259, "optical_mass_in_electron_masses": 0.481, "unscreened_plasma_energy_eV": 1.4}, "undoped_with_rigid_bands": {"fermi_level_below_the_valence_edge_eV": 0.186, "absorption_edge's_rise_eV": 0.25, "optical_mass_in_electron_masses": 0.479, "optical_mass_by_axis": {"across c": 0.479, "along c": 0.478}, "unscreened_plasma_energy_eV": 1.4, "states_at_the_fermi_level_per_eV_cm3": 5.9e+21}, "rigid_bands'_change_with_spin_orbit_coupling": {"fermi_level's_depth_eV": 0.087, "optical_mass_percent": 24}}, "band_at_the_fermi_surface": {"slope_over_the_undoped_band's": 0.96, "at_each_pair_of_k_points": [0.99, 0.96, 0.97, 0.94], "with_only_the_seven_nearest_put_down_to_the_array": 0.93, "with_the_array's_own_slowing": 0.86, "weight_kept_percent": 88, "on_the_dopant_percent": 6.5, "mostly_in_its_shell": "p", "on_the_replaced_atom_when_undoped_percent": 2.4}, "scattering_potential_for_holes_eV_ang3": 11.0, "notes": ["It's given no absorption edge with the dopant, since the conduction band wasn't followed at that transition's k-point."]}, "TASK, a meta-GGA made for band gaps": {"k_mesh": "5×5×5, through Γ", "spin": "It was run without spin.", "outcome": "Each dopant gives 1 free hole to the host's valence band, or 6.8×10²⁰ cm⁻³.", "undoped_gap_eV": 1.996, "gap_change_eV": -0.073, "conduction_edge": {"shift_eV": 0.063, "weight_kept_percent": 98, "on_the_dopant_percent": 0.4}, "valence_edge": {"shift_eV": 0.136, "weight_kept_percent": 93, "on_the_dopant_percent": 5.6}, "next_valleys": [{"band": "conduction", "at": "Γ", "from_the_edge_when_undoped_eV": 0.16, "change_eV": 0.012}, {"band": "conduction", "at": "0.94 of the way from Γ to M", "from_the_edge_when_undoped_eV": 0.352, "change_eV": -0.024}], "free_holes": {"with_the_dopant": {"fermi_level_below_the_valence_edge_eV": 0.176, "fermi_level_below_the_conduction_edge_eV": 2.1, "optical_mass_in_electron_masses": 0.498, "unscreened_plasma_energy_eV": 1.38}, "undoped_in_a_uniform_background": {"gap_change_eV": 0.015, "fermi_level_below_the_valence_edge_eV": 0.192, "optical_mass_in_electron_masses": 0.475, "unscreened_plasma_energy_eV": 1.41}, "undoped_with_rigid_bands": {"fermi_level_below_the_valence_edge_eV": 0.192, "optical_mass_in_electron_masses": 0.473, "optical_mass_by_axis": {"across c": 0.475, "along c": 0.471}, "unscreened_plasma_energy_eV": 1.41, "states_at_the_fermi_level_per_eV_cm3": 5.7e+21}}, "band_at_the_fermi_surface": {"slope_over_the_undoped_band's": 0.95, "at_each_pair_of_k_points": [0.98, 0.94, 0.95, 0.94], "with_only_the_seven_nearest_put_down_to_the_array": 0.92, "with_the_array's_own_slowing": 0.83, "weight_kept_percent": 86, "on_the_dopant_percent": 7.1, "mostly_in_its_shell": "p", "on_the_replaced_atom_when_undoped_percent": 2.5}, "scattering_potential_for_holes_eV_ang3": 11.0}, "LAK, a meta-GGA made for gaps and bonding": {"k_mesh": "5×5×5, through Γ", "spin": "It was run without spin.", "outcome": "Each dopant gives 1 free hole to the host's valence band, or 6.8×10²⁰ cm⁻³.", "undoped_gap_eV": 1.811, "gap_change_eV": -0.069, "conduction_edge": {"shift_eV": 0.056, "weight_kept_percent": 97, "on_the_dopant_percent": 0.4}, "valence_edge": {"shift_eV": 0.125, "weight_kept_percent": 94, "on_the_dopant_percent": 5.4}, "next_valleys": [{"band": "conduction", "at": "Γ", "from_the_edge_when_undoped_eV": 0.143, "change_eV": 0.01}, {"band": "conduction", "at": "0.94 of the way from Γ to M", "from_the_edge_when_undoped_eV": 0.248, "change_eV": -0.012}], "free_holes": {"with_the_dopant": {"fermi_level_below_the_valence_edge_eV": 0.171, "fermi_level_below_the_conduction_edge_eV": 1.913, "optical_mass_in_electron_masses": 0.516, "unscreened_plasma_energy_eV": 1.35}, "undoped_in_a_uniform_background": {"gap_change_eV": 0.009, "fermi_level_below_the_valence_edge_eV": 0.185, "absorption_edge's_rise_eV": 0.216, "optical_mass_in_electron_masses": 0.495, "unscreened_plasma_energy_eV": 1.38}, "undoped_with_rigid_bands": {"fermi_level_below_the_valence_edge_eV": 0.185, "absorption_edge's_rise_eV": 0.211, "optical_mass_in_electron_masses": 0.493, "optical_mass_by_axis": {"across c": 0.493, "along c": 0.493}, "unscreened_plasma_energy_eV": 1.38, "states_at_the_fermi_level_per_eV_cm3": 5.9e+21}}, "band_at_the_fermi_surface": {"slope_over_the_undoped_band's": 0.96, "at_each_pair_of_k_points": [0.99, 0.95, 0.96, 0.94], "with_only_the_seven_nearest_put_down_to_the_array": 0.92, "with_the_array's_own_slowing": 0.84, "weight_kept_percent": 87, "on_the_dopant_percent": 6.9, "mostly_in_its_shell": "p", "on_the_replaced_atom_when_undoped_percent": 2.4}, "scattering_potential_for_holes_eV_ang3": 10.0, "notes": ["It's given no absorption edge with the dopant, since the conduction band wasn't followed at that transition's k-point."]}, "agreement": "The methods agree on the number of free carriers. At the undoped lattice the gap narrows in HSE06, r²SCAN, TASK and LAK. Against the rigid bands', the optical mass changes by no more than 8% in HSE06, r²SCAN, TASK and LAK."}, "run_times": ["PBEsol relaxation of a doped cell in VASP, 6 runs (64 atoms): 216 to 520 s each on 8 vCPUs (AMD EPYC).", "r²SCAN relaxation of a doped cell in VASP, 2 runs (64 atoms): 2,069 to 3,184 s each on 32 vCPUs (AMD EPYC, Intel Xeon).", "r²SCAN bands of the doped cell in VASP (64 atoms): 2,054 s on 32 vCPUs (AMD EPYC).", "r²SCAN stress of the doped cell in VASP (64 atoms): 2,858 s on 32 vCPUs (AMD EPYC).", "r²SCAN stress of the undoped cell in VASP (64 atoms): 1,414 s on 32 vCPUs (AMD EPYC).", "r²SCAN bands of the undoped cell in VASP (64 atoms): 2,496 s on 32 vCPUs (Intel Xeon).", "r²SCAN bands of the undoped cell with carriers in a uniform background in VASP (64 atoms): 1,301 s on 32 vCPUs (AMD EPYC).", "TASK bands of the doped cell in VASP (64 atoms): 1,780 s on 32 vCPUs (AMD EPYC).", "TASK bands of the undoped cell in VASP (64 atoms): 1,316 s on 32 vCPUs (AMD EPYC).", "TASK bands of the undoped cell with carriers in a uniform background in VASP (64 atoms): 1,671 s on 32 vCPUs (AMD EPYC).", "LAK bands of the doped cell in VASP (64 atoms): 1,560 s on 32 vCPUs (AMD EPYC).", "LAK bands of the undoped cell in VASP (64 atoms): 1,797 s on 32 vCPUs (AMD EPYC).", "LAK bands of the undoped cell with carriers in a uniform background in VASP (64 atoms): 1,262 s on 32 vCPUs (Intel Xeon).", "HSE06 bands of the doped cell in VASP (64 atoms): 5,524 s on 32 vCPUs (AMD EPYC).", "HSE06 bands of the undoped cell in VASP (64 atoms): 8,037 s on 32 vCPUs (Intel Xeon).", "HSE06 bands of the undoped cell with carriers in a uniform background in VASP (64 atoms): 7,424 s on 32 vCPUs (Intel Xeon)."]}